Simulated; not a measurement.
{"formula": "NbV3O10", "space_group": "P-4m2", "property": "surface energy and band edges", "of": {"face": "(1 0 2)", "terminations": ["2 O (out of NbO3), with V (out of VO) at 0.30 Å, O at 0.42 Å, VO (out of VO3) at 0.93 Å and 2 O at 1.35 Å beneath it as cut", "2 O (out of VO3), with V at 0.41 Å, O (out of VO) at 0.67 Å, NbO (out of NbO3) at 1.05 Å and 2 O at 1.55 Å beneath it as cut"]}, "method": {"name": "r²SCAN+rVV10 on a slab, with HSE06 for the band edges that are marked so", "program": "dft", "known_error": "In our tests on ten faces, ionisation energies were on average 0.4 eV off in HSE06 and 0.8 in r²SCAN, and up to 1.1 and 1.7 too low (MgO), and seven faces' affinities 0.3 and 0.4 eV off on average, and up to 0.9 and 1.2; the surface energy is untested."}, "notes": ["Layers, chains or molecules can stay where the learned potential left them, with forces under the limit, so the outer atoms' moves are unsure.", "The cut isn't flat, but goes round some atoms.", "The cut breaks 2.2 V–O (1.85 to 1.90 Å) bonds per nm², for the two new faces together.", "The slab's two sides differ, so its energy and stress are their means, and any pair of numbers is in the order of the terminations.", "The slab is bare and stoichiometric. A learned potential (PET-OMat) chose its cut and starting positions, from which r²SCAN+rVV10 relaxed it, with its middle held. A reconstruction may have been missed.", "The remaining notes are on the crystal's structure and ground state.", "The gap in r²SCAN+rVV10 is typically 20 to 30% too narrow, by our tests."], "values": {"mean_surface_energy_J_per_m2": 0.34, "ionisation_energy_eV": [7.41, 7.3], "electron_affinity_eV": [5.9, 5.79], "ionisation_energy_hse06_eV": [8.09, 7.98], "electron_affinity_hse06_eV": [5.48, 5.37], "mean_tensile_surface_stress_averaged_over_directions_N_per_m": 0.9, "outer_atoms_move_out_from_slab_middle_A": [{"O": 0.2}, {"O": 0.15}]}, "structure": {"cell": {"a": 6.606, "c": 4.111}, "sites": [["Nb", "1a", 0, 0, 0], ["V", "1b", 0.5, 0.5, 0], ["V", "2g", 0, 0.5, 0.1527], ["O", "2g", 0, 0.5, 0.7663], ["O", "4j", 0.2278, 0, 0.7417], ["O", "4k", 0.2836, 0.5, 0.2299]], "relaxed_in": "r²SCAN+rVV10", "starting_structure": "a calculated one from the Materials Project", "slab": {"atoms": 126, "thickness_A": 17.7, "surface_cell": {"a": 6.61, "b": 13.84, "gamma": 90.0}}}, "ground_state": {"method": "r²SCAN+rVV10", "program": "dft", "energy_above_hull_meV_per_atom": 98, "magnetic_order": "none"}, "notes_on_the_results": {"notes": ["Another cut of this face gives 0.33 J/m², as the mean of its two sides."]}, "run_times": {"this_property": ["The learned potential PET-OMat, first guess at the structure, which DFT may not use (14 atoms): 13 s on 4 vCPUs (Intel Xeon).", "The learned potential PET-OMat, screening and relaxations of candidate slabs, 2 runs (at most 128 atoms): 2.6 min (1 face) and 12 min (13 faces) on 16 vCPUs (AMD EPYC).", "r²SCAN+rVV10 relaxation in a fixed cell, 6 runs (cell with vacuum): from 19 s (42 atoms, 9 k-points, 7 steps) to 3.2 min (126 atoms, 6 k-points, 11 steps) on 16 vCPUs (AMD EPYC), summing to 9.5 min.", "r²SCAN+rVV10 single point, 3 runs: from 11 s (14 atoms, 96 k-points) to 44 s (42 atoms, 16 k-points, cell with vacuum) on 4 vCPUs, summing to 77 s.", "r²SCAN+rVV10 single point, 10 runs: from 9 s (14 atoms, 104 k-points) to 99 s (126 atoms, 8 k-points, cell with vacuum) on 16 vCPUs (AMD EPYC), summing to 8.6 min.", "r²SCAN+rVV10 single point with band energies, 3 runs (cell with vacuum): from 33 s (70 atoms, 16 k-points, bands at 10 k-points) to 3.6 min (126 atoms, 8 k-points, bands at 14 k-points) on 16 vCPUs (AMD EPYC), summing to 6.7 min.", "r²SCAN+rVV10 single point with band energies (14 atoms, 54 k-points, bands at 1 k-point): 8 s on 4 vCPUs (AMD EPYC).", "HSE06 single point (14 atoms, 54 k-points): 10 s on 16 vCPUs (AMD EPYC).", "HSE06 single point, 3 runs (cell with vacuum): from 21 s (42 atoms, 4 k-points) to 86 s (84 atoms, 2 k-points) on 16 vCPUs (AMD EPYC), summing to 2.8 min.", "Together these used 11 vCPU-hours.", "These runs were for 3 cuts of its faces together."]}}